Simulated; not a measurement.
{"formula": "C14H11N3O4", "space_group": "P2_1", "property": "orbital make-up of the electronic states", "method": {"name": "r²SCAN+rVV10, with Löwdin's projections of the states", "program": "our DFT code", "known_error": "In our tests on 61 crystals, our DFT code and VASP agreed within 0.05 eV on a centre and 1 point on a share nine times in ten, but another choice of orbitals often changes a share by 10 to 60% of itself, and typically moves a centre by 0.1 eV, or by 0.3 for an early metal's d and 0.7 for a metal's p."}, "notes": ["Our DFT code projects the states on free atoms' orbitals, made orthogonal by Löwdin's method, and our own script averages over energy, so counts and shares are approximate.", "A shell's centre is the mean energy of the middle 80% of its filled states, over all its element's atoms, and its marks are the means around their 10% and 90% points. Its count includes its share of the bonds, so a formally empty shell has one too.", "Energies are from the valence-band top, and states are counted down to −12 eV. A shell may have gaps between its marks, so its centre is a mean and needn't be a level. Weight in a distant band can pull a mark far out, and the centre too.", "The shares of the highest filled and the lowest empty state are means over any states that are degenerate with them. Those within 0.3 eV can differ, since a flatter band nearby can outweigh that state.", "The rest of the states lies in shells that aren't named, such as most elements' outer s, or in no orbital, as between the atoms.", "The remaining notes are on the crystal's structure and ground state.", "In a crystal of molecules, the gap in r²SCAN+rVV10 was typically 35 to 45% narrower than by G₀W₀ in our tests."], "caution": "Some of these results are doubtful; see the notes after them.", "values": {"filled_shells": {"C 2p": {"electrons_per_atom": 2.7, "centre_eV": -4.72, "lower_mark_eV": -9.4, "upper_mark_eV": -0.8}, "H 1s": {"electrons_per_atom": 0.7, "centre_eV": -6.13, "lower_mark_eV": -10.3, "upper_mark_eV": -3.2}, "O 2p": {"electrons_per_atom": 4.5, "centre_eV": -3.02, "lower_mark_eV": -8.0, "upper_mark_eV": -0.5}, "N 2p": {"electrons_per_atom": 3.0, "centre_eV": -6.52, "lower_mark_eV": -10.7, "upper_mark_eV": -2.0}}, "shares_within_0.3_eV_of_the_valence_band_top_percent": {"C 2p": 76, "N 2p": 16, "O 2p": 8, "the rest": 1}, "shares_within_0.3_eV_of_the_conduction_band_bottom_percent": {"O 2p": 41, "C 2p": 30, "N 2p": 26, "the rest": 3}, "shares_of_the_highest_filled_state_percent": {"C 2p": 78, "N 2p": 19, "O 2p": 3, "the rest": 1}, "shares_of_the_lowest_empty_state_percent": {"O 2p": 38, "C 2p": 36, "N 2p": 23, "the rest": 3}}, "structure": {"cell": {"a": 4.883, "b": 10.629, "c": 11.653, "beta": 88.92}, "sites": [["C", "2a", 0.0267, 0, 0.4186], ["C", "2a", 0.0258, 0.7704, 0.302], ["C", "2a", 0.0574, 0.1893, 0.1436], ["C", "2a", 0.093, 0.3404, 0.2912], ["C", "2a", 0.094, 0.5872, 1.0061], ["C", "2a", 0.1562, 0.3646, 0.7287], ["C", "2a", 0.1559, 0.4786, 0.6693], ["C", "2a", 0.1898, 0.2304, 0.2411], ["C", "2a", 0.128, 0.9072, 0.7544], ["C", "2a", 0.163, 0.7562, 0.9026], ["C", "2a", 0.2041, 0.7933, 0.3909], ["C", "2a", 0.2104, 0.9072, 0.4495], ["C", "2a", 0.2595, 0.8667, 0.8523], ["C", "2a", 0.3503, 0.3441, 0.8262], ["H", "2a", 0.0335, 0.0902, 0.4615], ["H", "2a", 0.0282, 0.6816, 0.257], ["H", "2a", 0.1124, 0.5169, 0.0721], ["H", "2a", 0.1913, 0.3757, 0.3672], ["H", "2a", 0.2386, 0.0148, 0.089], ["H", "2a", 0.1999, 0.9922, 0.7122], ["H", "2a", 0.2989, 0.5509, 0.6943], ["H", "2a", 0.3585, 0.1787, 0.2769], ["H", "2a", 0.3566, 0.9227, 0.5166], ["H", "2a", 0.4191, 0.7127, 0.0527], ["H", "2a", 0.4299, 0.9179, 0.8876], ["O", "2a", 0.3539, 0.2345, 0.8685], ["O", "2a", 0.4005, 0.5971, 0.3678], ["O", "2a", 0.4638, 0.213, 0.4915], ["O", "2a", 0.4901, 0.4361, 0.8583], ["N", "2a", 0.0928, 0.0838, 0.0757], ["N", "2a", 0.2502, 0.6886, 0.9963], ["N", "2a", 0.3936, 0.6946, 0.4243]], "relaxed_in": "r²SCAN+rVV10", "starting_structure": "a measured one from the Crystallography Open Database"}, "ground_state": {"method": "r²SCAN+rVV10", "program": "our DFT code", "energy_above_hull_meV_per_atom": 298, "magnetic_order": "none"}, "notes_on_the_results": {"notes": ["What a shell has below the lowest energy that is counted, as in the 2s bands of N, O and F, is left out, so its count can be short. That limit may run through a band here, so the marks and centres of H 1s and N 2p may depend on it.", "The remaining notes are on the crystal's structure and ground state.", "Its volume ends 8% smaller and its cell's c ends 7% shorter than in the measured structure from which it began. The calculation leaves out thermal and zero-point expansion."]}, "run_times": {"this_property": ["Our DFT code, r²SCAN+rVV10 single point with density of states (64 atoms, 45 k-points, 360-point k-mesh for the density of states): 3.7 min on 16 vCPUs (AMD EPYC)."]}}